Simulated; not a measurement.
{"series": "Loss of iPr from Y(iPr)Z2 as a radical, in the gas", "what_changes": "the ligand Z, which stays", "about": "These values are gathered from the members' own records, and the series may have further members that aren't given here. A pair of members is compared in the methods that have both. The methods disagree on it if two put it in opposite orders, each by more than any stated margin, and it's otherwise too close to tell if one is within that margin. Signs are counted likewise. A percentage is null where the mean size is within the margin. Agreement between methods doesn't show that they're right.", "quantities": [{"quantity": "the reaction's enthalpy at 298 K, in kJ/mol", "methods_and_checks": ["Single points, in Gaussian bases, on PBE0-D3(BJ) structures, with shared vibrational and spin–orbit terms. CCSD(T) is in a triple-zeta basis, with MP2's correction to quadruple zeta. A member may never have been made. The check that follows covers only the members that are marked as within it. On 30 measured transition metals' bond enthalpies (nearly all to F, Cl or methyl, and none of them to Zr or Hf), ωB97M-V is off by a mean of 18 kJ/mol (4.8%), and passes the marks that were set beforehand."], "members": [{"member": "YCp2(iPr) (Z = Cp)", "note": "The DFT code warned of YCp2 in CCSD(T) (large singles), so that method's value is less sure.", "ωB97M-V": 263.2, "PBE0-D3(BJ)": 242.1, "r²SCAN-D4": 234.6, "ωB97M(2)": 254.4, "CCSD(T)": 261.7}, {"member": "Y(iPr)3 (Z = iPr, isopropyl)", "ωB97M-V": 256.3, "PBE0-D3(BJ)": 235.6, "r²SCAN-D4": 224.9, "ωB97M(2)": 246.9, "CCSD(T)": 254.1}, {"member": "Y(iPr)Cl2 (Z = Cl)", "ωB97M-V": 261.1, "PBE0-D3(BJ)": 244.9, "r²SCAN-D4": 238.8, "ωB97M(2)": 252.8, "CCSD(T)": 260.4}], "agreement": {"margin": 4.0, "all methods": {"on_each_member's_sign": {"agree": 3, "disagree": 0}, "on_each_pair's_order": {"agree": 2, "disagree": 0, "too_close_to_tell": 1}}, "PBE0-D3(BJ) against ωB97M-V": {"on_each_member's_sign": {"agree": 3, "disagree": 0}, "on_each_pair's_order": {"agree": 2, "disagree": 0, "too_close_to_tell": 1}, "mean_difference": -19.3, "mean_absolute_difference_as_percent_of_the_mean_size": 7.4, "mean_absolute_difference_in_changes_between_members_as_percent_of_their_mean_size": 71.0}, "r²SCAN-D4 against ωB97M-V": {"on_each_member's_sign": {"agree": 3, "disagree": 0}, "on_each_pair's_order": {"agree": 2, "disagree": 0, "too_close_to_tell": 1}, "mean_difference": -27.4, "mean_absolute_difference_as_percent_of_the_mean_size": 10.5, "mean_absolute_difference_in_changes_between_members_as_percent_of_their_mean_size": 131.9}, "ωB97M(2) against ωB97M-V": {"on_each_member's_sign": {"agree": 3, "disagree": 0}, "on_each_pair's_order": {"agree": 2, "disagree": 0, "too_close_to_tell": 1}, "mean_difference": -8.83, "mean_absolute_difference_as_percent_of_the_mean_size": 3.4, "mean_absolute_difference_in_changes_between_members_as_percent_of_their_mean_size": 15.9}, "CCSD(T) against ωB97M-V": {"on_each_member's_sign": {"agree": 3, "disagree": 0}, "on_each_pair's_order": {"agree": 2, "disagree": 0, "too_close_to_tell": 1}, "mean_difference": -1.47, "mean_absolute_difference_as_percent_of_the_mean_size": 0.6, "mean_absolute_difference_in_changes_between_members_as_percent_of_their_mean_size": 21.7}}}, {"quantity": "the length of the bond that breaks, in Å", "methods_and_checks": ["Relaxed in PBE0-D3(BJ), in the DFT code. On 33 measured gas-phase bond lengths, PBE0-D3(BJ) is off by a mean of 0.009 Å (0.5%), and passes the marks that were set beforehand."], "members": [{"member": "YCp2(iPr) (Z = Cp)", "PBE0-D3(BJ)": 2.368}, {"member": "Y(iPr)3 (Z = iPr, isopropyl)", "PBE0-D3(BJ)": 2.332}, {"member": "Y(iPr)Cl2 (Z = Cl)", "PBE0-D3(BJ)": 2.266}]}]}